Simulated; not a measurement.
{"formula": "K2SrPbO4", "space_group": "P2/m", "property": "band gap", "method": {"name": "HSE06, without phonons or spin–orbit coupling, but for the values that name the coupling", "program": "dft", "known_error": "In our tests on 150 semiconductors to which it gave 1 to 4 eV, HSE06 missed the measured gap by 0.3 eV on average, and was up to about 1 eV too narrow in ionic ones."}, "notes": ["The change that spin–orbit coupling makes to the gap is from HSE06 made self-consistent with it.", "Coordinates of k are in the reciprocal axes of the conventional cell."], "values": {"band_gap_eV": 2.41, "gap_type": "indirect", "valence_top_at": "zone-boundary point k = (0.5, 0.5, 0)", "conduction_bottom_at": "Γ", "least_direct_gap_eV": 2.53, "least_direct_gap_at": "Γ", "band_gap_with_spin_orbit_eV": 2.42, "least_direct_gap_with_spin_orbit_eV": 2.55}, "structure": {"cell": {"a": 6.146, "b": 3.546, "c": 6.53, "beta": 108.72}, "sites": [["K", "1a", 0, 0, 0], ["K", "1e", 0.5, 0.5, 0], ["Sr", "1f", 0, 0.5, 0.5], ["Pb", "1g", 0.5, 0, 0.5], ["O", "2m", 0.2733, 0, 0.6914], ["O", "2n", 0.2857, 0.5, 0.2995]], "relaxed_in": "r²SCAN", "starting_structure": "a calculated one from the Alexandria database"}, "ground_state": {"method": "r²SCAN", "program": "dft", "energy_above_hull_meV_per_atom": 12, "band_gap_eV": 1.47, "band_gap_with_spin_orbit_eV": 1.49, "magnetic_order": "none"}, "run_times": {"this_property": ["HSE06 single point (8 atoms, 128 k-points): 11 s on 16 vCPUs (AMD EPYC).", "HSE06 single point with band energies (8 atoms, 45 k-points, bands at 2 k-points): 6 s on 16 vCPUs (AMD EPYC).", "HSE06+SOC single point with band energies (8 atoms, 45 k-points, bands at 2 k-points): 29 s on 16 vCPUs (AMD EPYC).", "Together these used 12 vCPU-minutes."]}}